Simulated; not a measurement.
{"material": "amorphous Ge₂₀Sb₂₀Si₁₄Te₄₆", "nominal_atomic_percent": {"Ge": 20.0, "Sb": 20.0, "Si": 14.0, "Te": 46.0}, "how_its_cells_were_made": "A learned potential (a NEP) cooled 6 melts of about 100 atoms (starting temperature 1200 K) at 0.7 K/ps, under 0.3 GPa, and another, PET-MAD, annealed them. VASP, in r²SCAN+rVV10 without spin, then relaxed each glass's atoms and volume at 0 K. The melts were cooled under a load, which was chosen to bring six trial glasses near their measured densities. So fast a quench leaves more disorder than a real glass has, and the composition may really crystallise or unmix.", "cell": "Number 2 of 6. One cell's values scatter about the glass's.", "atoms_in_the_cell": {"Ge": 20, "Sb": 20, "Si": 14, "Te": 46}, "structure": {"method": "A learned potential's quench, last relaxed in r²SCAN+rVV10 by our DFT code.", "cubic_cell_side_angstrom": 14.737, "positions_angstrom": {"Ge": [[12.38, 6.34, 2.8], [11.02, 6.58, 13.72], [14.56, 1.06, 2.96], [7.38, 5.5, 0.86], [14.11, 11.49, 10.31], [9.18, 4.08, 9.18], [6.9, 5.23, 12.07], [13.21, 10.2, 14.04], [0.43, 13.73, 14.26], [10.63, 3.37, 6.95], [0.51, 3.14, 4.28], [9.78, 13.12, 10.55], [14.59, 3.57, 0.41], [10.08, 12.83, 6.4], [2.63, 2.45, 5.34], [8.63, 14.23, 12.57], [1.82, 14.25, 10.94], [8.7, 7.07, 2.32], [9.93, 10.82, 11.71], [12.36, 13.59, 7.31]], "Sb": [[4.76, 14.64, 13.65], [10.06, 0.71, 1.61], [2.71, 6.73, 11.38], [13.39, 9.99, 3.61], [9.56, 10.34, 5.37], [14.05, 2.57, 7.9], [6.69, 10.6, 8.32], [3.95, 9.37, 13.24], [2.95, 13.42, 3.19], [7.04, 6.99, 6.0], [5.17, 5.68, 4.08], [12.42, 3.76, 2.11], [8.52, 12.99, 2.24], [2.56, 9.49, 0.99], [0.18, 7.16, 3.14], [0.13, 8.02, 0.34], [12.69, 12.72, 4.26], [6.51, 10.78, 13.78], [6.65, 2.31, 6.11], [0.8, 13.13, 8.68]], "Si": [[2.48, 2.74, 11.6], [10.86, 7.51, 1.29], [9.11, 6.37, 4.58], [4.61, 5.6, 12.84], [2.13, 9.62, 9.05], [10.1, 3.12, 12.95], [11.37, 6.83, 4.95], [11.85, 9.05, 5.49], [14.34, 4.47, 6.11], [7.81, 2.99, 12.42], [6.15, 9.0, 4.61], [12.17, 5.32, 6.54], [4.06, 0.64, 4.58], [13.07, 8.98, 7.5]], "Te": [[0.34, 1.46, 11.98], [8.98, 14.53, 4.65], [3.79, 8.09, 4.58], [0.67, 9.89, 6.93], [11.65, 8.82, 12.18], [6.13, 11.35, 5.49], [4.33, 4.23, 6.4], [1.45, 4.69, 2.32], [12.3, 13.63, 1.66], [7.07, 5.82, 9.6], [2.21, 0.79, 1.5], [2.43, 12.58, 12.89], [14.61, 5.72, 13.5], [13.11, 12.64, 12.43], [11.37, 10.01, 1.57], [4.78, 7.09, 0.16], [2.18, 4.45, 9.81], [10.04, 4.2, 0.55], [4.07, 0.94, 10.71], [6.15, 12.84, 11.89], [3.29, 11.84, 8.95], [8.98, 9.02, 7.78], [5.93, 1.91, 3.41], [8.19, 13.09, 8.39], [12.47, 1.32, 5.85], [1.36, 6.16, 6.39], [5.74, 12.94, 1.3], [7.04, 1.65, 14.4], [11.22, 4.22, 11.01], [7.31, 9.29, 2.35], [11.98, 10.81, 8.9], [0.55, 13.97, 4.86], [0.66, 11.61, 1.25], [9.26, 3.83, 4.62], [4.05, 7.98, 9.16], [11.15, 0.93, 13.6], [3.47, 3.55, 13.78], [5.08, 14.72, 6.8], [7.63, 9.61, 11.21], [9.53, 12.1, 14.0], [8.25, 7.01, 13.53], [12.68, 6.74, 8.63], [0.53, 9.22, 10.98], [11.62, 14.7, 9.62], [7.83, 1.92, 10.15], [1.88, 1.47, 7.65]]}}, "density": {"method": "The volume that VASP's r²SCAN+rVV10 gave after the learned potential's quench.", "known_error": "It was about 4% under the measured density in 32 chalcogenide glasses and films.", "g_per_cm3": 5.27}, "thermal_conductivity": {"method": "Calculated by the harmonic theory of Allen and Feldman, in r²SCAN+rVV10 without spin, by our plane-wave PAW DFT code. That relaxed the cell's atoms again at its volume, to 0.003 eV/Å, and found its force constants by perturbation theory, at 300 eV and Γ. They were interpolated to 4×4×4 wavevectors. The long-ranged forces of the Born charges are left out in this cell, where the filled and empty levels at that k-point, which may be a defect's, lie within 0.5 eV, and the levels there are smeared by 0.05 eV. A mode's diffusivity sums its couplings to the others by the heat flux, and we gave that sum's delta function a Gaussian's standard deviation of 0.33 meV, which is four spacings of the lower half of the modes. The modes have Bose–Einstein statistics, and the structure is frozen at every temperature. Anharmonicity, the long free paths of sound waves, any electrons' heat and a film's interfaces are left out.", "known_error": "It usually reads low, and it failed its check on changes. For about 35 chalcogenide glasses and films at room temperature, it gave a median of about 0.75 of the measured value, and 0.6 to 1.15 for eight in ten. Most bulk selenides read about 0.7, as did Ge₂Sb₂Te₅, the best-measured film, while one laboratory's films and two Te-rich glasses mostly read high. It followed the changes among bulk Ge–Ga–Se glasses, but among like tellurides it did worse than assuming none. Other temperatures are unchecked, and many such glasses soften or crystallise below 600 K.", "at_300_k_w_per_m_k": 0.135, "along_x_y_and_z_at_300_k_w_per_m_k": [0.132, 0.147, 0.126], "by_temperature_w_per_m_k": {"100 K": 0.126, "150 K": 0.131, "200 K": 0.133, "250 K": 0.134, "300 K": 0.135, "400 K": 0.135, "500 K": 0.136, "600 K": 0.136}}, "run_times": ["r²SCAN+rVV10 relaxation, perturbation theory and Allen–Feldman sums in our DFT code (100 atoms): 957 s on 16 vCPUs (AMD EPYC)."]}